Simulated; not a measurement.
{"material": "amorphous SiO₂/largely crystalline HfO₂ with an oxide layer of 50% Lu and 50% Mo", "family": "dipole layers between amorphous silica and largely crystalline hafnia", "design": {"dopant": "Lu", "codopant": "Mo", "share": 50}, "added_cations_1e14_per_cm2": {"Lu": 3.63, "Mo": 3.63}, "method": "Learned potentials made this structure. NEP89 quenched the two films, and PET-MAD relaxed them, and then, with every mass set to 25 u, melted the middle of the stack at 5000 K, held it at 3200 K for 4.5 ps, cooled it to 1400 K in 9 ps and then to 100 K, and relaxed it. r²SCAN at 500 eV (PAW, Γ point, dipole correction) then relaxed it for up to 12 steps, towards 0.12 eV/Å. Atoms tagged 0 stayed where the potentials put them, and those tagged 2 moved as one body. The undoped stacks' and crystalline oxides' values were calculated beforehand in the DFT code, with the same PAW files. A threshold shift is the vacuum step of a blank, which is the same stack with a layer of HfO₂, less this stack's.", "check_against_measurements": "This method missed its check: for six elements, differences between mean shifts were 0.32 V off, where 0.25 was allowed and predicting no change gives 0.44. That supports a large change's direction, and not its size. The other quantities are unchecked. No measured shift was compared for Lu. No measured shift was compared for Mo.", "limits": "There is no silicon channel, gate metal or fixed charge, and the layer was put at the interface by hand. The potentials have no explicit long-range electrostatics. PET-MAD's energies favour large dipoles more than r²SCAN's do, so it probably exaggerates differences between layers. The slab's free faces can set its gap. The melt's height is fixed by an assumed volume for each oxide, which the added thickness mostly repeats.", "note": "This is one small glass. Its step scatters from glass to glass by 0.6 to 1.2 V, depending on the layer, so only the mean of many is a prediction. A state's shares are as the DFT code divides it among the atoms, and another division would give other shares.", "zero_of_the_shifts": "The blank only adds HfO₂ to HfO₂, which should shift nothing, yet its vacuum step lies 0.26 ± 0.05 V from that of the stack with no layer, for an unknown cause. So the zero of these shifts is unsure by about that much, and those from the blank were mostly more negative than the measured ones. This layer's mean shift is negative from the blank and positive from the stack with no layer, so the calculation doesn't show which way it moves a threshold.", "threshold_shift_of_all_cells_V": {"mean": -0.122, "standard_error": 0.081, "cells": 127, "mean_from_the_stack_with_no_layer": 0.147}, "r2SCAN": {"vacuum_step_hafnia_less_silica_eV": -1.015, "slab_gap_eV": 2.822, "highest_filled_state_shares": {"O": 0.96, "Si": 0.0, "Hf": 0.04, "Lu": 0.0, "Mo": 0.0}, "lowest_empty_state_shares": {"O": 0.39, "Si": 0.0, "Hf": 0.05, "Lu": 0.01, "Mo": 0.55}, "threshold_shift_V": 0.049, "largest_force_left_eV_per_angstrom": 0.888, "dopants": {"Lu": {"effective_coordination_number": 5.03, "oxygen_bond_angstrom": 2.192, "share_of_its_oxygens_on_Si": 0.44, "share_of_its_oxygens_on_Hf": 0.39}, "Mo": {"effective_coordination_number": 3.97, "oxygen_bond_angstrom": 1.775, "share_of_its_oxygens_on_Si": 0.0, "share_of_its_oxygens_on_Hf": 0.62}}, "Si_O_Si_bridges": 44, "oxygens_on_one_Si": 8, "O_O_bonds": 0}, "HSE06_on_that_structure": {"vacuum_step_hafnia_less_silica_eV": -1.121, "slab_gap_eV": 3.899}, "structure_from_the_learned_potentials": {"cell_angstrom": [10.5, 10.5, 30.0], "elements": "O Si Si Si O O O Si O O O O O O O Si O O Si Si O O Si O O Si O O Si O Si O Si O Si O O O Si O O O O O Si Si O O O Si O O O O Si O O Si O O O O O Si O Si O Si Si Si O O O O Hf O O O Hf Hf O Hf O Hf Hf O O Hf O O O O Hf O O O O Hf Hf O O O Hf O O Hf O O O O Hf O Hf Hf O O Hf Hf Hf O O O O O O O O O Hf O O Hf Hf Hf Hf O O O O Hf O O O O O O Lu Mo O Mo O Lu O O O Lu O O O O O O Lu O Mo O O O O Mo", "tags": "00010101100101010011101101110001011110000001000010010101011110101100010112121211111222221212111212222222112122211212121121221211112122121122211111111111111111111111111111", "positions_angstrom": [[7.743, 0.365, 5.618], [9.655, 6.299, 8.236], [7.18, 1.645, 6.493], [8.368, 7.41, 10.892], [1.966, 5.513, 5.82], [2.546, 3.945, 9.737], [10.245, 7.582, 7.451], [3.076, 9.69, 10.196], [2.647, 0.738, 10.578], [6.762, 8.245, 5.423], [7.498, 1.3, 8.071], [0.392, 0.018, 11.232], [8.402, 5.485, 7.586], [6.386, 9.562, 12.623], [0.429, 5.288, 8.158], [10.022, 9.482, 12.084], [3.124, 0.401, 6.844], [3.268, 7.054, 7.582], [3.119, 7.38, 12.062], [2.532, 4.542, 11.254], [6.619, 5.033, 11.693], [9.973, 4.476, 5.866], [5.166, 5.592, 11.284], [4.662, 9.52, 10.568], [5.882, 6.712, 7.41], [7.522, 3.872, 12.485], [6.801, 7.77, 10.548], [7.069, 10.276, 10.204], [1.796, 0.036, 7.714], [5.55, 1.588, 6.293], [4.544, 6.226, 8.168], [2.506, 8.535, 11.133], [3.195, 3.532, 8.26], [9.135, 6.572, 9.74], [10.433, 3.138, 12.118], [9.224, 10.084, 13.36], [7.043, 2.452, 11.939], [1.057, 1.199, 8.608], [6.973, 10.341, 8.62], [4.412, 6.795, 5.284], [4.245, 4.676, 7.786], [9.366, 8.758, 5.432], [4.045, 2.17, 8.369], [4.682, 6.936, 12.1], [7.913, 9.271, 6.012], [8.308, 4.665, 6.188], [7.144, 5.593, 5.385], [2.264, 9.379, 8.759], [9.162, 4.238, 12.159], [2.872, 6.86, 6.004], [5.365, 10.351, 8.262], [4.834, 6.104, 9.758], [7.734, 9.245, 7.661], [5.344, 4.293, 16.459], [6.051, 6.814, 5.799], [0.221, 2.46, 10.659], [7.751, 3.126, 6.162], [6.182, 9.185, 11.058], [0.432, 8.257, 12.804], [1.094, 9.534, 15.07], [0.952, 7.027, 15.004], [1.903, 3.441, 7.248], [8.404, 6.898, 12.397], [0.908, 4.65, 6.725], [2.226, 6.128, 11.519], [1.457, 8.272, 14.122], [0.64, 10.018, 6.743], [0.274, 8.526, 6.252], [4.538, 0.976, 7.411], [1.048, 1.137, 10.254], [1.712, 7.989, 5.614], [9.154, 8.824, 10.918], [0.002, 1.298, 19.59], [2.107, 5.805, 22.895], [6.734, 2.287, 19.905], [10.08, 2.31, 22.688], [9.757, 6.552, 17.5], [2.108, 9.306, 22.898], [3.068, 2.382, 20.948], [7.418, 5.928, 20.531], [6.194, 2.303, 17.832], [6.984, 2.732, 15.781], [1.158, 5.685, 19.389], [3.573, 9.304, 24.295], [6.238, 0.562, 23.193], [7.353, 2.313, 22.896], [4.825, 5.811, 22.711], [6.238, 7.56, 23.194], [8.772, 2.091, 16.365], [4.868, 0.558, 24.668], [0.127, 3.788, 17.819], [7.684, 4.062, 24.712], [6.89, 9.316, 20.408], [1.681, 7.39, 17.521], [6.261, 7.455, 21.152], [7.35, 9.311, 22.898], [9.002, 7.618, 15.073], [3.573, 2.304, 24.295], [8.83, 2.31, 24.276], [10.122, 7.56, 24.643], [7.682, 0.563, 24.711], [10.079, 5.809, 22.688], [3.572, 5.805, 24.293], [4.825, 9.31, 22.712], [9.251, 5.22, 19.987], [9.152, 0.794, 17.991], [2.425, 7.554, 24.712], [8.54, 2.607, 19.189], [2.425, 4.055, 24.711], [4.869, 7.556, 24.669], [0.994, 0.555, 23.176], [3.516, 6.988, 19.874], [10.348, 8.376, 16.418], [0.993, 4.055, 23.174], [4.733, 2.88, 19.885], [2.425, 0.554, 24.716], [4.256, 2.955, 17.906], [8.83, 5.809, 24.276], [1.581, 0.496, 18.687], [2.502, 0.51, 20.983], [10.124, 4.056, 24.644], [5.028, 9.366, 19.902], [10.121, 0.56, 24.644], [4.869, 4.058, 24.67], [1.444, 3.606, 20.997], [4.826, 2.312, 22.712], [6.537, 0.701, 21.124], [2.592, 9.377, 18.918], [10.347, 7.435, 19.622], [7.356, 3.858, 14.126], [2.108, 2.304, 22.898], [10.31, 3.513, 19.799], [0.993, 7.556, 23.174], [8.829, 9.309, 24.276], [3.263, 8.991, 20.679], [7.352, 5.81, 22.897], [4.314, 6.834, 17.246], [8.51, 7.79, 20.236], [7.683, 7.559, 24.71], [6.238, 4.06, 23.194], [10.078, 9.31, 22.688], [8.985, 9.936, 16.198], [7.656, 10.408, 18.905], [10.035, 4.7, 15.216], [10.285, 9.101, 18.415], [6.755, 0.944, 14.827], [9.858, 6.264, 13.666], [2.611, 6.283, 18.53], [6.551, 6.042, 18.668], [9.558, 4.869, 16.868], [6.774, 4.048, 20.975], [7.677, 9.209, 14.548], [3.766, 1.401, 16.659], [0.581, 0.796, 17.038], [10.116, 2.148, 13.284], [5.836, 1.15, 12.961], [2.92, 7.932, 13.576], [1.378, 3.947, 12.254], [4.618, 2.664, 14.222], [1.786, 1.982, 14.7], [4.103, 4.397, 11.697], [1.184, 7.934, 20.969], [10.265, 0.972, 14.967], [7.83, 4.563, 16.871], [3.44, 1.51, 14.869], [3.866, 0.152, 13.859], [6.562, 7.078, 15.851], [3.164, 4.653, 17.948], [2.59, 2.2, 18.916], [5.824, 6.025, 16.996]]}, "structure_after_r2SCAN": {"cell_angstrom": [10.5, 10.5, 30.0], "elements": "O Si Si Si O O O Si O O O O O O O Si O O Si Si O O Si O O Si O O Si O Si O Si O Si O O O Si O O O O O Si Si O O O Si O O O O Si O O Si O O O O O Si O Si O Si Si Si O O O O Hf O O O Hf Hf O Hf O Hf Hf O O Hf O O O O Hf O O O O Hf Hf O O O Hf O O Hf O O O O Hf O Hf Hf O O Hf Hf Hf O O O O O O O O O Hf O O Hf Hf Hf Hf O O O O Hf O O O O O O Lu Mo O Mo O Lu O O O Lu O O O O O O Lu O Mo O O O O Mo", "tags": "00010101100101010011101101110001011110000001000010010101011110101100010112121211111222221212111212222222112122211212121121221211112122121122211111111111111111111111111111", "positions_angstrom": [[7.743, 0.365, 5.618], [9.655, 6.299, 8.236], [7.18, 1.645, 6.493], [8.353, 7.386, 10.849], [1.966, 5.513, 5.82], [2.542, 3.89, 9.732], [10.245, 7.582, 7.451], [3.065, 9.671, 10.192], [2.654, 0.719, 10.583], [6.762, 8.245, 5.423], [7.498, 1.3, 8.071], [0.389, -0.036, 11.16], [8.402, 5.485, 7.586], [6.399, 9.442, 12.53], [0.429, 5.288, 8.158], [10.007, 9.397, 11.956], [3.124, 0.401, 6.844], [3.268, 7.054, 7.582], [3.12, 7.325, 12.032], [2.574, 4.5, 11.238], [6.674, 5.089, 11.535], [9.973, 4.476, 5.866], [5.186, 5.614, 11.233], [4.657, 9.495, 10.519], [5.882, 6.712, 7.41], [7.598, 3.967, 12.348], [6.8, 7.73, 10.422], [7.037, 10.284, 10.21], [1.796, 0.036, 7.714], [5.55, 1.588, 6.293], [4.544, 6.226, 8.168], [2.525, 8.508, 11.127], [3.195, 3.532, 8.26], [9.141, 6.501, 9.75], [10.446, 3.174, 12.086], [9.166, 10.007, 13.198], [7.186, 2.53, 11.828], [1.057, 1.199, 8.608], [6.973, 10.341, 8.62], [4.412, 6.795, 5.284], [4.245, 4.676, 7.786], [9.366, 8.758, 5.432], [4.045, 2.17, 8.369], [4.704, 6.934, 12.084], [7.913, 9.271, 6.012], [8.308, 4.665, 6.188], [7.144, 5.593, 5.385], [2.264, 9.379, 8.759], [9.233, 4.352, 11.982], [2.872, 6.86, 6.004], [5.365, 10.351, 8.262], [4.808, 6.16, 9.742], [7.734, 9.245, 7.661], [5.267, 4.434, 16.101], [6.051, 6.814, 5.799], [0.209, 2.418, 10.673], [7.751, 3.126, 6.162], [6.163, 9.108, 10.983], [0.382, 8.162, 12.637], [0.943, 9.318, 14.944], [0.814, 6.797, 14.782], [1.903, 3.441, 7.248], [8.348, 7.0, 12.401], [0.908, 4.65, 6.725], [2.259, 6.083, 11.433], [1.333, 8.081, 13.98], [0.64, 10.018, 6.743], [0.274, 8.526, 6.252], [4.538, 0.976, 7.411], [1.057, 1.116, 10.252], [1.712, 7.989, 5.614], [9.135, 8.795, 10.762], [-0.204, 1.16, 19.444], [2.004, 5.93, 22.519], [6.373, 2.443, 19.593], [9.977, 2.435, 22.313], [9.69, 6.583, 17.494], [2.005, 9.431, 22.522], [2.861, 2.519, 20.524], [7.263, 6.031, 20.161], [5.957, 2.407, 17.534], [7.001, 2.868, 15.616], [1.111, 5.902, 19.141], [3.47, 9.43, 23.92], [6.135, 0.687, 22.818], [7.25, 2.438, 22.52], [4.722, 5.936, 22.336], [6.135, 7.685, 22.818], [8.645, 2.0, 16.223], [4.765, 0.684, 24.292], [-0.044, 3.559, 18.031], [7.581, 4.187, 24.336], [6.696, 9.381, 20.064], [1.613, 7.505, 17.16], [6.072, 7.548, 20.775], [7.247, 9.436, 22.523], [8.883, 7.417, 15.035], [3.47, 2.429, 23.92], [8.727, 2.435, 23.9], [10.019, 7.685, 24.267], [7.579, 0.688, 24.335], [9.976, 5.934, 22.313], [3.469, 5.93, 23.918], [4.722, 9.435, 22.337], [9.005, 5.041, 19.643], [8.97, 0.637, 17.738], [2.322, 7.679, 24.336], [8.229, 2.327, 19.006], [2.322, 4.18, 24.336], [4.766, 7.681, 24.293], [0.89, 0.68, 22.801], [3.482, 7.109, 19.51], [10.233, 8.278, 16.261], [0.89, 4.18, 22.798], [4.457, 3.196, 19.505], [2.322, 0.68, 24.341], [4.023, 3.088, 17.465], [8.727, 5.934, 23.9], [1.394, 0.514, 18.444], [2.35, 0.621, 20.653], [10.021, 4.182, 24.269], [4.868, 9.536, 19.523], [10.018, 0.685, 24.268], [4.766, 4.184, 24.294], [1.199, 3.667, 20.618], [4.723, 2.437, 22.337], [6.375, 0.804, 20.725], [2.452, 9.43, 18.61], [10.24, 7.516, 19.424], [7.5, 4.135, 13.983], [2.005, 2.429, 22.522], [9.831, 3.18, 19.968], [0.89, 7.681, 22.798], [8.726, 9.434, 23.9], [3.16, 9.066, 20.344], [7.249, 5.935, 22.521], [4.201, 6.959, 16.867], [8.432, 7.762, 20.112], [7.58, 7.684, 24.335], [6.135, 4.186, 22.819], [9.975, 9.435, 22.313], [8.847, 9.828, 15.95], [7.49, 10.071, 18.424], [10.124, 4.613, 15.513], [10.17, 9.142, 18.215], [6.581, 1.266, 14.573], [9.64, 5.978, 13.724], [2.516, 6.406, 18.2], [6.43, 6.232, 18.298], [9.526, 4.784, 17.12], [6.589, 4.152, 20.658], [7.605, 8.907, 14.339], [3.548, 1.739, 16.061], [0.423, 0.778, 16.789], [9.935, 2.376, 13.338], [5.933, 1.12, 12.632], [2.845, 7.798, 13.551], [1.433, 3.889, 12.245], [4.227, 2.376, 13.262], [1.686, 1.143, 13.829], [4.161, 4.405, 11.621], [1.143, 8.035, 20.687], [10.15, 0.837, 14.736], [7.796, 4.544, 16.871], [3.37, 1.232, 14.303], [4.184, -0.249, 13.883], [6.412, 7.175, 15.418], [2.98, 4.777, 17.524], [2.488, 2.173, 18.518], [5.7, 6.159, 16.63]]}, "run_times": ["melt and quench of 2 cells with the learned potential PET-MAD, 64 runs (170 atoms): 2,502 to 6,261 s each on 4 vCPUs (AMD EPYC, Intel Xeon).", "r²SCAN relaxation, 128 runs (170 atoms): 121 to 1,230 s each on 16 vCPUs (AMD EPYC, Intel Xeon).", "HSE06 single point, 4 runs (170 atoms): 420 to 879 s each on 16 vCPUs (AMD EPYC)."]}